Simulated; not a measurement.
{"formula": "KScF4", "space_group": "C2/m", "property": "Seebeck coefficient against doping and temperature", "of": {"carriers": "holes"}, "method": {"name": "Boltzmann equation at a constant relaxation time, on r²SCAN's bands with spin–orbit coupling", "program": "The DFT code and BoltzTraP2 26.3.1", "known_error": "In our only tests with gaps over 1 eV in r²SCAN, on three oxides and TiCoSb, whose gaps reach 2.2 eV, it fell short of all 14 measured coefficients, typically by a third. Our checks add no k-points between the lines that a note describes, so a value can occasionally be off by several times what they show, above all where many bands cross near an edge, as in a supercell."}, "notes": ["Each mass is that of one parabolic band with as many holes and the same conductivity or Seebeck coefficient.", "The values without an axis are for grains of all orientations side by side. In so low a symmetry the axes are the conductivity's principal ones, which are found anew at each doping and temperature.", "While one sign of carrier conducts, the coefficient depends on how the relaxation time changes with energy, and not on its length. The second set of values has scattering in proportion to the density of states, which in doped crystals missed measurements by more, nearly always falling short, and sometimes had the wrong sign.", "Doping only moves the Fermi level in the static crystal's bands, which is crude at 10²¹ per cm³. Phonon drag and polarons are left out, and whether the crystal can be so doped or so heated isn't calculated.", "The remaining notes are on the crystal's structure and ground state.", "The gap of a halide in r²SCAN is typically 25 to 35% too narrow, by our tests."], "caution": "Some of these results are doubtful; see the notes after them.", "structure": {"cell": {"a": 15.524, "b": 4.08, "c": 13.325, "beta": 108.08}, "sites": [["K", "4i", 0.2446, 0, 0.1357], ["K", "4i", 0.3623, 0, 0.6357], ["Sc", "4i", 0.0268, 0, 0.8603], ["Sc", "4i", 0.1215, 0, 0.6144], ["F", "2a", 0, 0, 0], ["F", "2c", 0, 0, 0.5], ["F", "4i", 0.0449, 0, 0.7158], ["F", "4i", 0.1041, 0, 0.2175], ["F", "4i", 0.1606, 0, 0.929], ["F", "4i", 0.1794, 0, 0.504], ["F", "4i", 0.2344, 0, 0.7326], ["F", "4i", 0.3813, 0, 0.3815], ["F", "4i", 0.4715, 0, 0.1441]], "relaxed_in": "r²SCAN", "starting_structure": "a measured one from the Crystallography Open Database"}, "values": {"net_doping_per_cm3": [1e+18, 1e+19, 1e+20, 1e+21], "seebeck_coefficient_microvolt_per_K": {"300 K": [816, 618, 419, 220], "600 K": [864, 666, 467, 268], "900 K": [896, 697, 499, 300]}, "seebeck_coefficient_with_scattering_by_density_of_states_microvolt_per_K": {"300 K": [811, 613, 414, 215], "600 K": [856, 657, 458, 259], "900 K": [886, 688, 490, 291]}, "seebeck_coefficient_by_axis_microvolt_per_K": {"best conducting": {"300 K": [819, 621, 422, 222], "600 K": [865, 666, 468, 269], "900 K": [896, 698, 499, 300]}, "second": {"300 K": [811, 612, 414, 212], "600 K": [856, 658, 460, 260], "900 K": [886, 688, 490, 291]}, "third": {"300 K": [null, null, null, null], "600 K": [null, null, null, null], "900 K": [null, null, null, null]}}, "conductivity_over_relaxation_time_1e18_per_ohm_m_s": {"300 K": [0.0015, 0.015, 0.15, 1.5], "600 K": [0.001, 0.01, 0.1, 0.96], "900 K": [0.00072, 0.0072, 0.072, 0.69]}, "conductivity_over_relaxation_time_by_axis_1e18_per_ohm_m_s": {"best conducting": {"300 K": [0.0027, 0.027, 0.26, 2.5], "600 K": [0.0018, 0.018, 0.18, 1.7], "900 K": [0.0013, 0.013, 0.13, 1.2]}, "second": {"300 K": [0.0017, 0.017, 0.17, 1.6], "600 K": [0.001, 0.01, 0.1, 0.99], "900 K": [0.00072, 0.0072, 0.071, 0.69]}, "third": {"300 K": [null, null, null, null], "600 K": [null, null, null, null], "900 K": [null, null, null, null]}}, "fermi_level_below_the_valence_band_top_eV": {"300 K": [-0.2, -0.14, -0.08, -0.02], "600 K": [-0.44, -0.32, -0.2, -0.08], "900 K": [-0.7, -0.52, -0.35, -0.16]}, "conductivity_mass_in_electron_masses": {"300 K": [18, 18, 18, 19], "600 K": [28, 28, 28, 29], "900 K": [39, 39, 39, 41]}, "seebeck_mass_in_electron_masses": {"300 K": [12, 12, 12, 11], "600 K": [8.8, 8.8, 8.8, 8.5], "900 K": [7.5, 7.5, 7.5, 7.3]}, "highest_power_factor_over_relaxation_time_1e10_W_per_m_K2_s": {"300 K": 7.0, "600 K": 6.9, "900 K": 6.2}, "doping_at_that_power_factor_per_cm3": {"300 K": 1e+21, "600 K": 1e+21, "900 K": 1e+21}, "seebeck_coefficient_at_that_power_factor_microvolt_per_K": {"300 K": 220, "600 K": 268, "900 K": 300}, "gap_of_these_bands_eV": 6.93}, "ground_state": {"method": "r²SCAN", "program": "dft", "energy_above_hull_meV_per_atom": 11, "magnetic_order": "none"}, "notes_on_the_results": {"notes": ["The holes are so heavy that they may hop rather than move in bands, which the calculation assumes.", "The bands have a gap of 6.93 eV, against a gap of 6.93 eV without spin–orbit coupling.", "The sums count the calculated bands' states within 1.2 eV of the band edges, with BoltzTraP2's limit on the Fermi function's argument (fd._FD_XMAX) set to 60. For the second set, our script finds the mean squared velocity at each energy in bins of 0.005 meV, on up to eight randomly shifted k-meshes.", "BoltzTraP2 interpolated the bands from 210 k-points that symmetry leaves distinct, and misses further points near the edges by about 2 meV. The crystal's lattice planes lie up to 12.7 Å apart, so each k-point near a band edge was put on a line of 12 across the zone, at right angles to those planes. As a check, the sums were repeated with lines of half as many, and with a Fourier series that is smoother from one line to the next, each time with other random shifts. That changes the given tables of Seebeck coefficients and conductivities by 2% or less, with a coefficient's size taken as at least 86 μV/K and at most 500. Any that it changes by over 5%, or doesn't give, is null, as is an axis's coefficient wherever its conductivity is. So is any mass or power factor that rests on one, or itself changes by over 10%, or whose best doping isn't settled.", "The highest power factor is sought among the dopings of 10¹⁷ to 10²¹ per cm³ that give the coefficient the carriers' own sign, and leave the Fermi level within 0.5 eV of the gap. At 300, 600 and 900 K it is still rising at one of those limits."]}, "run_times": {"this_property": ["r²SCAN+SOC single point with band energies, 2 runs (24 atoms, 36 k-points): 27 s (bands at 36 k-points) and 40 s (bands at 77 k-points) on 16 vCPUs (AMD EPYC).", "r²SCAN+SOC single point with band energies (24 atoms, 36 k-points, bands at 139 k-points): 1.9 min on 16 vCPUs (Intel Xeon).", "BoltzTraP2, band interpolation and Boltzmann transport, 3 runs (24 atoms, 40 bands): from 59 s to 90 s (both of those: 210 irreducible k-points) on 4 vCPUs (AMD EPYC), summing to 3.6 min.", "Together these used 63 vCPU-minutes."]}}